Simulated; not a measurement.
{"formula": "TiP", "space_group": "P6_3/mmc", "property": "optical response and colour of a metal", "method": {"name": "r²SCAN", "program": "dft", "known_error": "In our tests on 21 metals, its reflectance near 633 nm missed the measured one by 4 percentage points in the median, but by 19 to 28 in copper, TiN and AuAl₂, and in an earlier test by 38 in VN."}, "notes": ["The spectrum is that of independent particles, without local fields or spin–orbit coupling. The free electrons' damping isn't calculated, but taken as 0.1 eV. The transitions between bands are smeared by 0.1 eV, and their lifetimes, which would smooth peaks and dips, are left out.", "A reflectance is a flat surface's at normal incidence, and the colour is that of its mirror reflection in daylight. They and ε are means over polarisations. The film is free-standing and has that mean ε, and the sunlight is AM1.5G. The sphere is far smaller than the wavelength, and a value for a range is a mean over photon energy.", "The lowest plasmon is taken as the first energy at which ε₁ rises through zero with an ε₂ under 2, or under 5 if that zero is sharp. The strongest peak of energy loss can lie far higher. Over 8 eV ε₁ often grazes zero, so the plasmon can be many eV wide, and another zero could have counted. Its energy hasn't been tested against measurement."], "caution": "The crystal's structure or ground state is in some doubt; see the notes after the results.", "values": {"unscreened_plasma_energy_of_free_electrons_eV": 2.88, "least_unscreened_plasma_energy_over_polarisations_eV": 2.24, "polarisation_of_plasmon_and_onset": "across c", "lowest_plasmon_eV": 20.21, "interband_onset_eV": null, "reflectance_percent": {"450 nm": 44, "550 nm": 48, "633 nm": 53, "650 nm": 54}, "permittivity_at_633_nm": {"ε1": -1.2, "ε2": 18}, "interband_ε2": {"0.5 eV": 41, "0.75 eV": 41, "1 eV": 33, "1.25 eV": 31, "1.5 eV": 33, "2 eV": 17, "3 eV": 14, "5 eV": 11}, "plasmonic_quality_−ε1/ε2_at_633_nm": 0.07, "colour_CIELAB": {"L*": 75, "a*": 2, "b*": 4, "C*": 5}, "sunlight_absorbed_by_an_opaque_piece_percent": 46, "daylight_through_a_10_nm_film_percent": 29, "width_of_hyperbolic_range_eV": 0.0, "absorption_of_a_small_sphere_in_water_um2_per_um3": {"400 to 700 nm": 15, "700 to 1350 nm": 4.7}, "mean_interband_ε2_from_800_to_2500_nm": 35}, "structure": {"cell": {"a": 3.498, "c": 11.677}, "sites": [["Ti", "4f", "1/3", "2/3", 0.6165], ["P", "2a", 0, 0, 0], ["P", "2c", "1/3", "2/3", 0.25]], "relaxed_in": "r²SCAN", "starting_structure": "a calculated one from the Materials Project"}, "ground_state": {"method": "r²SCAN", "program": "dft", "energy_above_hull_meV_per_atom": 0, "magnetic_order": "none"}, "notes_on_the_results": {"notes": ["The free electrons' plasma energy is 2.88 eV (3.2 across c and 2.2 along c). The plasmon is given for light polarised across c, where the crystal conducts best. That polarisation's ε₁ first rises through zero at 0.64 eV, but with an ε₂ of 38 that is too damped to count as a plasmon. The lowest zero that is sharp, or has little loss, is the plasmon at 20.21 eV.", "For light polarised across c, the ε₂ of the transitions between bands is already over 1 at 0.3 eV, the lowest energy that is looked at, so no onset is given. A clear window, in which it stays under 1 just above the plasmon, is looked for only where the plasmon lies under 5 eV.", "At 633 nm, by axis, ε is 2.5 + 16i across c and −8.6 + 21i along c. Depending on the polarisation, it reflects 48% across c and 63% along c, a contrast of 16 points by the unrounded values.", "The absorption of a small sphere of it in water has no strong, clear peak between 0.5 and 5 eV, but rises to 46 μm² per μm³ by 5 eV. The sphere's plasmon needs ε₁ near −3.5 and a small ε₂.", "From 1.49 eV to 2.85 eV, ε₁ is negative for one polarisation and positive for another, and that is the widest of several such stretches. But to count as hyperbolic it has to be larger in size than ε₂ in both, and no such range is 0.05 eV wide. Within that stretch it comes nearest at 2.24 eV, where ε is 4.2 + 14i across c and −4.8 + 16i along c.", "The remaining notes are on the crystal's structure and ground state.", "Learned potentials relaxed some other structures of this formula and put them higher, and DFT didn't calculate them, so one may still be lower."]}, "run_times": {"this_property": ["r²SCAN single point with independent-particle optics (8 atoms, 588 k-points, 58 empty bands): 19 min on 4 vCPUs (Intel Xeon)."]}}